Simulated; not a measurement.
{"formula": "ZrTi2Zn9", "space_group": "R-3m", "property": "magnetic ground state among collinear orders", "method": {"name": "r²SCAN", "program": "dft", "known_error": "On metals with no moment on V to Ni or in an f shell in our tests, it told rightly whether a magnet has a net moment or is an antiferromagnet in 4 of 7, gave moments to 7 of 18 that have no magnetic order, and made weak magnets' moments several times too large. Its competing phases and elements may have used any of our builds. Put on one zero, their energies agreed within 0.13 meV per atom in nine of ten, but about one magnetic run in fifty ended in another state."}, "notes": ["The moments are spins alone, and a site's is that within a sphere whose radius is about 0.4 of its atom's shortest bond.", "r²SCAN can give a metal moments that are too large, or that the real one lacks, and can choose the wrong order."], "caution": "Some of these results are doubtful; see the notes after them.", "values": {"magnetic_order": "antiferromagnetic", "kind_of_order_is_decided_in_this_method": true, "net_moment_μB_per_formula_unit": 0.0, "site_moments_μB": {"Ti": [0.99, -0.99]}, "list_of_orders": [{"order": "the ground state's order (spins opposed in none of the Ti–Ti pairs at 3.11 Å and all at 7.06 Å)", "energy_meV_per_magnetic_atom": -8.2}, {"order": "parallel spins", "energy_meV_per_magnetic_atom": 0}, {"order": "spins opposed in 1/3 of the Ti–Ti pairs at 3.11 Å and none at 7.06 Å (0.2 μB on Zr)", "energy_meV_per_magnetic_atom": 20}, {"order": "spins opposed in 1/3 of the Ti–Ti pairs at 3.11 Å and all at 7.06 Å", "energy_meV_per_magnetic_atom": 31}, {"order": "spins opposed in all of the Ti–Ti pairs at 3.11 Å and none at 7.06 Å (0.2 μB on Zr and 0.2 μB on Ti)", "energy_meV_per_magnetic_atom": 117}]}, "structure": {"cell": {"a": 5.056, "c": 24.423}, "sites": [["Zr", "3a", 0, 0, 0], ["Ti", "6c", 0, 0, 0.1449], ["Zn", "3b", 0, 0, 0.5], ["Zn", "6c", 0, 0, 0.3346], ["Zn", "18h", 0.1634, 0.8366, 0.2479]], "relaxed_in": "r²SCAN", "starting_structure": "a calculated one from the Alexandria database"}, "ground_state": {"method": "r²SCAN", "program": "dft", "energy_above_hull_meV_per_atom": 27}, "notes_on_the_results": {"notes": ["By their coarse meshes of k-points, the list's energies can be several meV off.", "Spins are parallel out to 5.93 Å, and opposed in all of the Ti–Ti pairs at 7.08 Å and in none at 7.79 Å. The spins form (001) layers 1.1 to 7.1 Å apart, two up and two down.", "This is the lowest state found from nine collinear starts. The list's distances and energies, per Ti, are from rougher runs with fewer k-points, on the structure relaxed from parallel spins. With the two compared states relaxed and with the full k-points, this state lies 12.5 meV per Ti below parallel spins. The list leaves out further states, from +77 up."]}}